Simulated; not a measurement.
{"formula": "Y5Nb2O12", "space_group": "C2/m", "property": "shifts of the vibrations at Γ with pressure", "method": {"name": "harmonic modes at Γ, from force constants by displacements in r²SCAN, in cells with 2% less and more volume, with the shape and atoms relaxed, in the same magnetic order", "program": "The DFT code, with our own scripts for the modes and their slopes", "known_error": "We haven't tested a magnet's slopes against measurement, but in 14 insulators without moments, half of 62 measured slopes, all under 10 cm⁻¹ per GPa, were met within 0.4."}, "notes": ["A Grüneisen parameter is −d ln ν/d ln V, and a slope is that times the frequency over the bulk modulus, both at zero pressure and 0 K.", "In our tests, two codes' Grüneisen parameters differed by up to 0.15 for lines above 170 cm⁻¹, and mostly by up to 0.4 for those from 90 to 150, and none under 90 was compared. For a line near 90 cm⁻¹ that pressure softens fast, they were −5.9 and −4.4.", "Polar modes are taken at their transverse frequencies.", "The magnetic order lowers the symmetry, and so splits some lines. Their means are given.", "The cell's angles change too, so the axes' changes needn't add up to the volume's.", "The remaining notes are on the crystal's structure and ground state.", "r²SCAN can choose the wrong magnetic order, or give one to a crystal that really has none."], "caution": "The crystal's structure or ground state is in some doubt; see the notes after the results.", "values": {"highest_mode_slope_cm-1_per_GPa": 4.6, "highest_mode_gruneisen_parameter": 0.97, "least_gruneisen_parameter_of_modes_from_50_cm-1": -0.1, "modes": [{"frequency_cm-1": 97, "symmetry": "Au", "allowed_in": "infrared", "gruneisen_parameter": -0.1, "slope_cm-1_per_GPa": -0.1, "kinetic_energy_and_motion": "Nb 56%, Y 33%"}, {"frequency_cm-1": 114, "symmetry": "Bu", "allowed_in": "infrared", "gruneisen_parameter": 1.1, "slope_cm-1_per_GPa": 0.8, "kinetic_energy_and_motion": "Y 71%, Nb 22%"}, {"frequency_cm-1": 117, "symmetry": "Bg", "allowed_in": "Raman", "gruneisen_parameter": 0.9, "slope_cm-1_per_GPa": 0.6, "kinetic_energy_and_motion": "Nb 49%, Y 46%"}, {"frequency_cm-1": 136, "symmetry": "Ag", "allowed_in": "Raman", "gruneisen_parameter": 1.7, "slope_cm-1_per_GPa": 1.4, "kinetic_energy_and_motion": "Y 95%"}, {"frequency_cm-1": 150, "symmetry": "Au", "allowed_in": "infrared", "gruneisen_parameter": 2.0, "slope_cm-1_per_GPa": 1.9, "kinetic_energy_and_motion": "Y 92%"}, {"frequency_cm-1": 152, "symmetry": "Bg", "allowed_in": "Raman", "gruneisen_parameter": 1.2, "slope_cm-1_per_GPa": 1.1, "kinetic_energy_and_motion": "Nb 66%, Y 29%"}, {"frequency_cm-1": 152, "symmetry": "Bu", "allowed_in": "infrared", "gruneisen_parameter": 1.6, "slope_cm-1_per_GPa": 1.5, "kinetic_energy_and_motion": "Y 72%, Nb 20%"}, {"frequency_cm-1": 168, "symmetry": "Au", "allowed_in": "infrared", "gruneisen_parameter": 1.8, "slope_cm-1_per_GPa": 1.9, "kinetic_energy_and_motion": "Y 86%"}, {"frequency_cm-1": 176, "symmetry": "Ag", "allowed_in": "Raman", "gruneisen_parameter": 1.99, "slope_cm-1_per_GPa": 2.2, "kinetic_energy_and_motion": "Y 97%"}, {"frequency_cm-1": 182, "symmetry": "Bu", "allowed_in": "infrared", "gruneisen_parameter": 0.15, "slope_cm-1_per_GPa": 0.2, "kinetic_energy_and_motion": "Y 54%, O 43%"}, {"frequency_cm-1": 187, "symmetry": "Ag", "allowed_in": "Raman", "gruneisen_parameter": 1.04, "slope_cm-1_per_GPa": 1.2, "kinetic_energy_and_motion": "Y 78%, O 18%"}, {"frequency_cm-1": 188, "symmetry": "Bu", "allowed_in": "infrared", "gruneisen_parameter": 1.6, "slope_cm-1_per_GPa": 1.9, "kinetic_energy_and_motion": "Y 73%, O 27%"}, {"frequency_cm-1": 191, "symmetry": "Bg", "allowed_in": "Raman", "gruneisen_parameter": 1.08, "slope_cm-1_per_GPa": 1.3, "kinetic_energy_and_motion": "Y 48%, Nb 38%"}, {"frequency_cm-1": 200, "symmetry": "Ag", "allowed_in": "Raman", "gruneisen_parameter": 0.45, "slope_cm-1_per_GPa": 0.6, "kinetic_energy_and_motion": "O 65%, Y 33%"}, {"frequency_cm-1": 227, "symmetry": "Bu", "allowed_in": "infrared", "gruneisen_parameter": 2.2, "slope_cm-1_per_GPa": 3.1, "kinetic_energy_and_motion": "Y 66%, O 27%"}, {"frequency_cm-1": 247, "symmetry": "Bg", "allowed_in": "Raman", "gruneisen_parameter": 2.38, "slope_cm-1_per_GPa": 3.6, "kinetic_energy_and_motion": "O 74%, Y 19%"}, {"frequency_cm-1": 247, "symmetry": "Ag", "allowed_in": "Raman", "gruneisen_parameter": 0.56, "slope_cm-1_per_GPa": 0.9, "kinetic_energy_and_motion": "Y 61%, O 25%"}, {"frequency_cm-1": 253, "symmetry": "Bu", "allowed_in": "infrared", "gruneisen_parameter": 2.16, "slope_cm-1_per_GPa": 3.4, "kinetic_energy_and_motion": "Y 65%, O 21%"}, {"frequency_cm-1": 257, "symmetry": "Au", "allowed_in": "infrared", "gruneisen_parameter": 2.84, "slope_cm-1_per_GPa": 4.5, "kinetic_energy_and_motion": "O 81%"}, {"frequency_cm-1": 267, "symmetry": "Bg", "allowed_in": "Raman", "gruneisen_parameter": 1.89, "slope_cm-1_per_GPa": 3.1, "kinetic_energy_and_motion": "O 64%, Y 31%"}, {"frequency_cm-1": 284, "symmetry": "Au", "allowed_in": "infrared", "gruneisen_parameter": 2.98, "slope_cm-1_per_GPa": 5.3, "kinetic_energy_and_motion": "O 93%"}, {"frequency_cm-1": 289, "symmetry": "Ag", "allowed_in": "Raman", "gruneisen_parameter": 0.63, "slope_cm-1_per_GPa": 1.1, "kinetic_energy_and_motion": "Nb 48%, O 31%, Y 21%"}, {"frequency_cm-1": 290, "symmetry": "Bu", "allowed_in": "infrared", "gruneisen_parameter": 1.5, "slope_cm-1_per_GPa": 2.7, "kinetic_energy_and_motion": "O 60%, Y 23%, Nb 17%"}, {"frequency_cm-1": 299, "symmetry": "Au", "allowed_in": "infrared", "gruneisen_parameter": 1.83, "slope_cm-1_per_GPa": 3.4, "kinetic_energy_and_motion": "O 98%"}, {"frequency_cm-1": 304, "symmetry": "Bg", "allowed_in": "Raman", "gruneisen_parameter": 2.09, "slope_cm-1_per_GPa": 3.9, "kinetic_energy_and_motion": "O 77%"}, {"frequency_cm-1": 309, "symmetry": "Bu", "allowed_in": "infrared", "gruneisen_parameter": 1.86, "slope_cm-1_per_GPa": 3.6, "kinetic_energy_and_motion": "O 59%, Y 27%"}, {"frequency_cm-1": 324, "symmetry": "Au", "allowed_in": "infrared", "gruneisen_parameter": 2.04, "slope_cm-1_per_GPa": 4.1, "kinetic_energy_and_motion": "O 89%"}, {"frequency_cm-1": 333, "symmetry": "Bg", "allowed_in": "Raman", "gruneisen_parameter": 1.88, "slope_cm-1_per_GPa": 3.9, "kinetic_energy_and_motion": "O 79%"}, {"frequency_cm-1": 341, "symmetry": "Bu", "allowed_in": "infrared", "gruneisen_parameter": 1.76, "slope_cm-1_per_GPa": 3.7, "kinetic_energy_and_motion": "O 67%, Y 31%"}, {"frequency_cm-1": 351, "symmetry": "Au", "allowed_in": "infrared", "gruneisen_parameter": 1.47, "slope_cm-1_per_GPa": 3.2, "kinetic_energy_and_motion": "O 99%"}, {"frequency_cm-1": 354, "symmetry": "Ag", "allowed_in": "Raman", "gruneisen_parameter": 1.51, "slope_cm-1_per_GPa": 3.3, "kinetic_energy_and_motion": "O 93%"}, {"frequency_cm-1": 374, "symmetry": "Bg", "allowed_in": "Raman", "gruneisen_parameter": 1.6, "slope_cm-1_per_GPa": 3.7, "kinetic_energy_and_motion": "O 99%"}, {"frequency_cm-1": 376, "symmetry": "Ag", "allowed_in": "Raman", "gruneisen_parameter": 1.4, "slope_cm-1_per_GPa": 3.3, "kinetic_energy_and_motion": "O 93%"}, {"frequency_cm-1": 377, "symmetry": "Bu", "allowed_in": "infrared", "gruneisen_parameter": 1.5, "slope_cm-1_per_GPa": 3.5, "kinetic_energy_and_motion": "O 83%"}, {"frequency_cm-1": 387, "symmetry": "Au", "allowed_in": "infrared", "gruneisen_parameter": 1.62, "slope_cm-1_per_GPa": 3.9, "kinetic_energy_and_motion": "O 92%; stretches Nb–O"}, {"frequency_cm-1": 398, "symmetry": "Bg", "allowed_in": "Raman", "gruneisen_parameter": 1.6, "slope_cm-1_per_GPa": 4.0, "kinetic_energy_and_motion": "O 99%"}, {"frequency_cm-1": 417, "symmetry": "Ag", "allowed_in": "Raman", "gruneisen_parameter": 1.08, "slope_cm-1_per_GPa": 2.8, "kinetic_energy_and_motion": "O 89%"}, {"frequency_cm-1": 425, "symmetry": "Bu", "allowed_in": "infrared", "gruneisen_parameter": 1.27, "slope_cm-1_per_GPa": 3.4, "kinetic_energy_and_motion": "O 97%"}, {"frequency_cm-1": 442, "symmetry": "Ag", "allowed_in": "Raman", "gruneisen_parameter": 1.26, "slope_cm-1_per_GPa": 3.5, "kinetic_energy_and_motion": "O 98%"}, {"frequency_cm-1": 456, "symmetry": "Au", "allowed_in": "infrared", "gruneisen_parameter": 1.32, "slope_cm-1_per_GPa": 3.8, "kinetic_energy_and_motion": "O 99%; stretches Nb–O"}, {"frequency_cm-1": 459, "symmetry": "Bg", "allowed_in": "Raman", "gruneisen_parameter": 0.96, "slope_cm-1_per_GPa": 2.7, "kinetic_energy_and_motion": "O 99%; stretches Nb–O"}, {"frequency_cm-1": 465, "symmetry": "Bg", "allowed_in": "Raman", "gruneisen_parameter": 1.04, "slope_cm-1_per_GPa": 3.0, "kinetic_energy_and_motion": "O 98%; stretches Nb–O"}, {"frequency_cm-1": 468, "symmetry": "Bu", "allowed_in": "infrared", "gruneisen_parameter": 1.19, "slope_cm-1_per_GPa": 3.4, "kinetic_energy_and_motion": "O 94%"}, {"frequency_cm-1": 488, "symmetry": "Ag", "allowed_in": "Raman", "gruneisen_parameter": 1.7, "slope_cm-1_per_GPa": 5.2, "kinetic_energy_and_motion": "O 99%"}, {"frequency_cm-1": 492, "symmetry": "Bu", "allowed_in": "infrared", "gruneisen_parameter": 1.36, "slope_cm-1_per_GPa": 4.2, "kinetic_energy_and_motion": "O 90%; stretches Nb–O"}, {"frequency_cm-1": 511, "symmetry": "Ag", "allowed_in": "Raman", "gruneisen_parameter": 1.03, "slope_cm-1_per_GPa": 3.3, "kinetic_energy_and_motion": "O 87%; stretches Nb–O"}, {"frequency_cm-1": 529, "symmetry": "Ag", "allowed_in": "Raman", "gruneisen_parameter": 1.1, "slope_cm-1_per_GPa": 3.6, "kinetic_energy_and_motion": "O 99%"}, {"frequency_cm-1": 556, "symmetry": "Bu", "allowed_in": "infrared", "gruneisen_parameter": 1.06, "slope_cm-1_per_GPa": 3.6, "kinetic_energy_and_motion": "O 95%"}, {"frequency_cm-1": 591, "symmetry": "Bg", "allowed_in": "Raman", "gruneisen_parameter": 1.21, "slope_cm-1_per_GPa": 4.4, "kinetic_energy_and_motion": "O 87%; stretches Nb–O"}, {"frequency_cm-1": 599, "symmetry": "Bu", "allowed_in": "infrared", "gruneisen_parameter": 1.18, "slope_cm-1_per_GPa": 4.4, "kinetic_energy_and_motion": "O 92%; stretches Nb–O"}, {"frequency_cm-1": 651, "symmetry": "Au", "allowed_in": "infrared", "gruneisen_parameter": 1.02, "slope_cm-1_per_GPa": 4.1, "kinetic_energy_and_motion": "O 100%; stretches Nb–O"}, {"frequency_cm-1": 662, "symmetry": "Bu", "allowed_in": "infrared", "gruneisen_parameter": 1.28, "slope_cm-1_per_GPa": 5.2, "kinetic_energy_and_motion": "O 83%, Nb 17%; stretches Nb–O"}, {"frequency_cm-1": 685, "symmetry": "Ag", "allowed_in": "Raman", "gruneisen_parameter": 1.31, "slope_cm-1_per_GPa": 5.6, "kinetic_energy_and_motion": "O 96%; stretches Nb–O"}, {"frequency_cm-1": 759, "symmetry": "Ag", "allowed_in": "Raman", "gruneisen_parameter": 0.97, "slope_cm-1_per_GPa": 4.6, "kinetic_energy_and_motion": "O 100%; stretches Nb–O"}], "bulk_modulus_GPa": 161, "percent_change_of_axes_for_1_percent_of_volume": {"a": 0.3, "b": 0.34, "c": 0.36}}, "structure": {"cell": {"a": 12.322, "b": 5.88, "c": 7.391, "beta": 107.58}, "sites": [["Y", "2a", 0, 0, 0], ["Y", "4i", 0.3021, 0, 0.1372], ["Y", "4i", 0.3095, 0, 0.6753], ["Nb", "4h", 0, 0.2369, 0.5], ["O", "4i", 0.0007, 0, 0.3043], ["O", "4i", 0.4993, 0, 0.6903], ["O", "8j", 0.1541, 0.2509, 0.074], ["O", "8j", 0.1652, 0.2652, 0.5846]], "relaxed_in": "r²SCAN", "starting_structure": "a calculated one from the Alexandria database"}, "ground_state": {"method": "r²SCAN", "program": "dft", "energy_above_hull_meV_per_atom": 17, "magnetic_order": "antiferromagnetic"}, "notes_on_the_results": {"notes": ["A separate calculation of its harmonic spectrum, by frozen waves, found no imaginary mode at its own wavevectors.", "The remaining notes are on the crystal's structure and ground state.", "Where a spin is spread over several atoms, as here, the gap in r²SCAN was typically about half of HSE06's in our tests."]}, "run_times": {"this_property": ["r²SCAN relaxation in a fixed cell, 9 runs (38 atoms, 80 k-points, spin-polarised): from 88 s (3 steps) to 3.1 min (6 steps) on 16 vCPUs (AMD EPYC), summing to 20 min.", "r²SCAN finite-difference Γ-point phonons with their ground state, 3 runs (38 atoms, 60 k-points, spin-polarised): 66 to 85 min each on 16 vCPUs (AMD EPYC), summing to 3.7 h.", "Together these used 65 vCPU-hours."]}}